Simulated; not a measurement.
{"formula": "Y(CN2)F", "space_group": "P2_1/m", "property": "point defect", "of": {"defect": "Dy on Y's site"}, "method": {"name": "HSE06 supercell at one k-point, with the atoms held where r²SCAN left them after a search in PBEsol, and corrected for its size, with the 4f electrons of Dy held in the core, as many as Dy³⁺ has", "program": "VASP 6.6.1, with our DFT code for the band gap and the permittivities, and pydefect 0.10.1 for the correction", "known_error": "This sort of defect wasn't checked systematically, but donors' levels deeper than 0.1 eV were 0.3 eV from measured ones on average, and anion vacancies' 0.5 eV; any level at which the 4f shell of Dy gains or loses an electron is missing, and so is any charge that needs one."}, "notes": ["Charges from +2 to −2 were calculated, in a supercell of 80 atoms whose images lie 10.5 Å apart. There, at one mean-value k-point, away from Γ, VASP relaxed 15 defect structures with PBEsol, and then, with r²SCAN, the best at each charge that the defect held. A relaxation stops, often at its first step in the second functional, once it is predicted to gain under 4 meV more in the first or 8 meV in the second, and that gain is counted. One that runs out of steps may have up to 50 meV left. The size correction (after Kumagai and Oba) uses a static permittivity of 8.2 to 13.9 by axis.", "The 4f electrons of Dy are held in the core, so any band edge, level or trapping that they would bring is left out.", "An electron that might trap itself beside it wasn't sought. Only the nearest neighbours are listed, so longer bonds may be left out.", "The remaining notes are on the crystal's structure and ground state.", "The gap in r²SCAN is typically 20 to 30% too narrow, by our tests."], "caution": "Some of these results are doubtful; see the notes after them.", "values": {"host_band_gap_eV": 4.56, "stable_charges": [0], "further_charges_may_be_stable": true, "transition_levels": []}, "structure": {"cell": {"a": 5.421, "b": 3.504, "c": 6.452, "beta": 97.38}, "sites": [["Y", "2e", 0.1443, 0.25, 0.2687], ["C", "2e", 0.3517, 0.25, 0.8318], ["N", "2e", 0.1381, 0.25, 0.8803], ["N", "2e", 0.5595, 0.25, 0.7831], ["F", "2e", 0.8346, 0.25, 0.4867]], "relaxed_in": "r²SCAN", "starting_structure": "a calculated one from the Alexandria database"}, "ground_state": {"method": "r²SCAN", "program": "our DFT code", "energy_above_hull_meV_per_atom": 12, "magnetic_order": "none"}, "notes_on_the_results": {"notes": ["VASP then ran HSE06 on two of the defect's structures and on the perfect cell, with the atoms held. Those are the states that were stable in r²SCAN or might become so, and the hybrid hasn't tested any other charge. The valence-band top is the perfect cell's highest level, moved by r²SCAN's step from its k-point to the true top, and the gap of 4.6 eV is HSE06's by our DFT code.", "The study in r²SCAN has these doubts. A hole traps itself beside it by 0.29 eV, and in the perfect crystal by 0.30 eV, so the defect hardly binds it, and the energy and levels at a charge of +1 aren't counted. The hybrid ran only on its structures, so a level beside a charge of +1 isn't settled here either.", "The defect is neutral at every Fermi level, with no level found in the gap. No positive state was found to be stable in the gap. No negative state was found to be stable in the gap.", "Counting from the valence-band top, the study from r²SCAN's energies, in the same gap, has (+1/0) at 0.29 eV. That study's energy at a charge of +1 isn't plain r²SCAN's, whose self-interaction tends to spread a carrier. The trapped hole's energy is taken from its orbital, as calculated in the same structure without that carrier. Not all of that study's levels are settled.", "At a charge of 0, it has 3 F at 2.32 to 2.35 Å and 5 N at 2.42 to 2.49 Å, where Y had 3 F at 2.32 to 2.35 Å and 5 N at 2.43 to 2.50 Å.", "In HSE06 some of the charge is in a band at a charge of +1, so that state is left out.", "HSE06 often makes so wide a gap too narrow, by a few tenths of an eV or, in the widest, by over 2 eV, so levels may lie further from one edge or both than is given, and one just inside the true gap may be missed."]}, "run_times": {"this_property": ["Our DFT code, r²SCAN single point (10 atoms, 80 k-points): 6 s on 4 vCPUs (Intel Xeon).", "Our DFT code, HSE06 single point with band energies (10 atoms, 48 k-points, bands at 1 k-point): 19 s on 16 vCPUs (AMD EPYC).", "Our DFT code, r²SCAN single point with band energies (10 atoms, 160 k-points, bands at 4 k-points): 9 s on 4 vCPUs (Intel Xeon).", "Our DFT code, r²SCAN DFPT Γ-point phonons, permittivity and Born charges with their ground state (10 atoms, 80 k-points, further k-points of its own for the field's response): 14 s on 16 vCPUs (AMD EPYC).", "pydefect, finite-size charge corrections, 20 runs: 2 to 5 s each on 4 vCPUs, summing to 64 s.", "Its runs, timed or not, include those on the perfect crystal, and the semilocal search for the defect's structures."]}}